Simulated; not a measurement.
{"formula": "Rb2LiCeI6", "space_group": "Fm-3m", "property": "effective masses", "method": {"name": "r²SCAN+U without spin–orbit coupling or phonons, as the bare bands' conductivity masses, averaged over each edge's carriers at 300 K", "program": "The DFT code and BoltzTraP2 26.3.1"}, "notes": ["The distance to the next band is the least at one k-point, among the states within 0.1 eV of the edge.", "A density-of-states mass is that of one band with both spins which would hold as many carriers.", "Spin–orbit coupling on its heavy atoms can change the masses markedly.", "The moments are held in their order, which a real crystal may have lost at 300 K. Another order, even of nearly the same energy, can halve or double a heavy mass.", "Values are capped at 50 mₑ. A heavier mass is only rough, and the interpolation's noise can make it far too light.", "These masses can depend strongly on the U, and with the same U two codes differed by a quarter in one of our tests. Real carriers in such a crystal may hop as small polarons, which are left out.", "The remaining notes are on the crystal's structure and ground state.", "In our tests on UO₂, CeO₂ and CeF₃, the gap in r²SCAN+U was about 1 to 3 eV too narrow (against the measured gaps in Chen and Kaltsoyannis, J. Phys. Chem. C 126, 11426, 2022; Lukens et al., Chemical Science, 2023; and Itoh et al., Journal of Luminescence, 2009).", "r²SCAN+U can choose the wrong magnetic order, or give one to a crystal that really has none."], "caution": "Some of these results are doubtful; see the notes after them.", "structure": {"cell": {"a": 12.137}, "sites": [["Rb", "8c", 0.25, 0.25, 0.25], ["Li", "4a", 0, 0, 0], ["Ce", "4b", 0.5, 0.5, 0.5], ["I", "24e", 0.2436, 0, 0]], "relaxed_in": "r²SCAN+U (U = 1 eV on Ce)", "starting_structure": "a calculated one from the Materials Project"}, "values": {"electron_mass_mₑ": 29, "electron_density_of_states_mass_mₑ": 15, "effective_density_of_conduction_states_at_300_K_per_cm3": 1.5e+21, "conduction_bottom_at": "L", "distance_to_the_next_conduction_band_of_its_spin_eV": 0.0, "distance_to_the_conduction_bottom_of_the_other_spin_eV": 0.91, "hole_mass_mₑ": "over 50", "hole_density_of_states_mass_mₑ": 20, "effective_density_of_valence_states_at_300_K_per_cm3": 2.2e+21, "valence_top_at": "W", "distance_to_the_next_valence_band_of_its_spin_eV": 0.44, "distance_to_the_valence_top_of_the_other_spin_eV": 0.45}, "ground_state": {"method": "r²SCAN+U", "program": "dft", "energy_above_hull_meV_per_atom": 52, "magnetic_order": "ferromagnetic", "kind_of_order_is_decided_in_this_method": false}, "notes_on_the_results": {"notes": ["The valence band comes within 0.02 eV of its top at L too.", "Holes, whose edge lies at W: over 100000 mₑ in all directions. Their band comes within 0.02 eV of that edge at L, where the gap counts as direct. Their density-of-states mass, that of one band with both spins which would hold as many carriers as all their valleys do, is 19.7 mₑ. At the edge's own wavevector, the next band of its spin lies 0.77 eV lower. Among the states within 0.1 eV of the edge, that vertical distance falls to about 0.44 eV. The other spin's edge lies about 0.45 eV lower.", "HSE06 puts the conduction bottom at Γ, so the electrons' masses may differ from these.", "HSE06 puts the valence top at Γ, so the holes' masses may differ from these.", "The gap of these bands, 2.08 eV, is well under HSE06's, 4.04, so their edges may be other states than the real ones, or have other shapes.", "The conduction band may be cerium's 4f, which r²SCAN misplaces.", "The remaining notes are on the crystal's structure and ground state.", "The competing phase LiI in space group P6_3mc has its ions in tetrahedra, and isn't the usual form, which is rock salt.", "The magnetic order is undecided, since the lowest states are too close to rank with confidence. The spins lie 8.6 Å or more apart and hardly couple, so they would be paramagnetic at all but the lowest temperatures."], "on_the_method": {"known_error": "We have no test on magnets or on bands as narrow as its electrons' and holes', whose masses depend strongly on the functional and the U, and whose real carriers often hop as small polarons."}}, "run_times": {"this_property": ["r²SCAN+U single point with band energies (10 atoms, 108 k-points, bands at 10 k-points, spin-polarised): 71 s on 4 vCPUs (Intel Xeon).", "r²SCAN+U single point with band energies, 3 runs (10 atoms, 108 k-points, spin-polarised): from 47 s (bands at 49 k-points) to 2.2 min (bands at 320 k-points) on 16 vCPUs (Intel Xeon), summing to 4.5 min.", "BoltzTraP2, band interpolation and Boltzmann transport (10 atoms, 10 bands, 35 irreducible k-points): 5 s on 4 vCPUs (Intel Xeon).", "Together these used 78 vCPU-minutes."]}}